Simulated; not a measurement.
{"step": "CHC(O)CF2O* → CHC(O)CFO* + F*", "face": "Cu(111)", "about": "Part of a network of reactions for the thermal atomic layer deposition of Cu on itself. The slab was cut from the crystal at rev-vdW-DF2's lattice (a = 3.608 Å), and is 6.2 Å thick, with its lowest 50% of atoms held. In rev-vdW-DF2's tests of this slab with Cl, CO and an adatom, a finer k-mesh than the energies' moved an energy of adsorption by up to 0.02 eV (1.4%), a wider cell (where the site was the same) by 0.03 eV (2.2%), and more held layers by 0.04 eV (3.0%), where the percentages are of those energies' mean size.", "method": "Plane-wave PAW DFT in our DFT code. rev-vdW-DF2 made the structures and vibrations, from starts that learned potentials proposed, and r²SCAN+rVV10, optB88-vdW and RPBE are single points on those structures. optB88-vdW is close kin to rev-vdW-DF2, so their agreement shows little, and RPBE has no dispersion, so it binds large fragments too weakly. A star marks what is adsorbed. Each fragment is alone in its cell on a clean face, where a film that grows is crowded and rough. Energies are electronic, with no zero-point energy unless they say so. The slab is Cu64, with its lowest 32 atoms held, in a cell of 0.90 nm² by 22.5 Å, with a dipole correction. Its k-mesh is 2×2 shifted for structures and 4×4 shifted for energies, which are extrapolated from a Gaussian smearing of 0.2 eV. Each energy had a search for lower electronic states. rev-vdW-DF2's also tested for a magnet, and the other methods have spin only where it found one. Wavenumbers are with the slab held still, so by the reduced mass the stretch of a bond to one of its atoms is too low, by up to about half where that atom is much the lighter. Reactants and products are each at their lowest found, and apart, from runs that aren't among those timed here. Atoms count as bonded within 1.22 times the sum of their covalent radii plus 0.1 Å, and hollows of different stacking aren't told apart.", "search": "The learned potential PET-MAD began 18 scans and 40 guesses with the bonds half made, and refined the lowest, which it also tried at 24 other places. Another learned potential climbed from 32 copies of the lowest tops. DFT tried 1 of the lowest paths, and a lower one may exist. Moves between sites and conformers are taken to be faster than the step. One calculator jumped between all these structures, which is the likely cause of any warning on its trajectory's energy.", "known_errors": ["Against 15 barriers of small molecules on Ru, Rh, Ir and NiAl, derived from measurements (three are those of functionals that match molecular beams, one of them RPBE), the mean absolute error was 0.41 eV (46% of the mean size) in rev-vdW-DF2, 0.50 (55%) in r²SCAN+rVV10, 0.35 (39%) in optB88-vdW and 0.16 (18%) in RPBE. On average rev-vdW-DF2 put the 7 from the gas 0.56 eV (77%) too low, the 5 splittings on the surface 0.29 eV (31%) too low and the 3 recombinations 0.28 eV (22%) too high. In rev-vdW-DF2, 29 differences between them of over 0.2 eV (0.87 on average) were 58% off, and 86% had the right sign. So rev-vdW-DF2 missed our pass mark (0.2 eV and 25%, with differences under 50% off and 85% right in sign). RPBE met it. Trends between faces are barely tested. No measured case had a halogen, a precursor or a large ligand, or was on Mo or a silicide.", "A random 162 steps were searched again on PET-MAD alone, about three times as hard and from another seed. In rev-vdW-DF2 its top was over 0.1 eV lower (about 14% of a typical barrier) in 24, and that much higher in 11. Only 10 of the lower ones were converged saddles that lead to the products, and those were at most 0.5 eV lower.", "As a test of the program alone, VASP made r²SCAN+rVV10 single points on the same structures for 1099 steps of smaller fragments without spin. Its barriers differed from our DFT code's by a mean 0.004 eV (0.6% of their mean size), and by at most 0.03."], "outcome": "The top is a saddle that was converged on DFT's forces, with a negative curvature along its mode. DFT relaxations from its two sides gave the structures before and after it. Those could stop at 0.05 eV/Å, so either may be a shelf and no true minimum.", "top_above_the_reactants_eV": {"rev-vdW-DF2": 0.15, "r²SCAN+rVV10": 0.17, "optB88-vdW": 0.12, "RPBE": 0.19, "range": "0.07 eV, 44% of their mean size (0.05 eV without RPBE)"}, "reaction_energy_eV": {"rev-vdW-DF2": -0.45, "r²SCAN+rVV10": -0.37, "optB88-vdW": -0.51, "RPBE": -0.9, "range": "0.53 eV, 95% of their mean size (0.14 eV without RPBE)", "signs": "agree"}, "rates": {"about": "By transition-state theory, at kT/h over the highest in free energy of the top and the two sides, with no tunnelling, diffusion or count of equivalent paths. Where two fragments meet, a constant is per site, and is to be multiplied by both coverages. The adsorbate's atoms vibrate harmonically on a rigid slab, with imaginary modes and those under 50 cm⁻¹ raised to that, which understates the entropy of what is loosely bound.", "°C": [200, 300, 400], "forward": {"rev-vdW-DF2_zero_point_change_to_the_top_eV": -0.03, "rev-vdW-DF2_prefactor_over_the_top_at_300_°C_per_s": "3.8e+12", "log10_rate_constant_per_s": {"rev-vdW-DF2": [11.2, 11.5, 11.7], "r²SCAN+rVV10": [11.0, 11.3, 11.5], "optB88-vdW": [11.6, 11.8, 11.9], "RPBE": [10.8, 11.2, 11.4], "range": [0.8, 0.6, 0.5], "range_without_RPBE": [0.6, 0.5, 0.4]}}, "backward": {"rev-vdW-DF2_zero_point_change_to_the_top_eV": 0.0, "rev-vdW-DF2_prefactor_over_the_top_at_300_°C_per_s": "8.8e+10", "log10_rate_constant_per_s": {"rev-vdW-DF2": [4.6, 5.7, 6.5], "r²SCAN+rVV10": [5.2, 6.2, 6.9], "optB88-vdW": [4.3, 5.4, 6.2], "RPBE": [-0.5, 1.4, 2.8], "range": [5.7, 4.8, 4.1], "range_without_RPBE": [0.9, 0.8, 0.7]}}}, "in_rev-vdW-DF2": {"apart": {"CHC(O)CF2O*": "C to 3 Cu; C to 1 Cu; O to 2 Cu (×2)", "CHC(O)CFO*": "C to 3 Cu; O to 1 Cu", "F*": "F to 3 Cu"}, "along_the_path": {"before": {"eV_against_the_top_on_the_structures_mesh": -0.06, "parting_C5–F8_Å": 1.42, "bonded": "C to 3 Cu; C to 1 Cu; O to 2 Cu; O to 1 Cu"}, "top": {"eV_against_the_top_on_the_structures_mesh": 0.0, "parting_C5–F8_Å": 1.66, "bonded": "C to 3 Cu; C to 1 Cu; O to 2 Cu; O to 1 Cu; F to 1 Cu"}, "after": {"eV_against_the_top_on_the_structures_mesh": -0.53, "parting_C5–F8_Å": 3.91, "bonded": "C to 2 Cu; C to 1 Cu; O to 2 Cu; F to 3 Cu"}}, "at_the_top": {"bonds_to_the_slab_Å": {"C1–Cu(s)": [1.97, 2.13, 2.32], "C3–Cu(s)": [2.1], "O4–Cu(s)": [2.08, 2.11], "O6–Cu(s)": [1.99], "F8–Cu(s)": [2.13]}, "own_bonds_Å": {"C1–H2": 1.11, "C1–C3": 1.41, "C3–O4": 1.33, "C3–C5": 1.55, "C5–O6": 1.26, "C5–F7": 1.35, "C5–F8": 1.66}, "bader_charge_e": -1.54, "bader_charges_e": {"C1": -0.36, "H2": 0.06, "C3": 0.56, "O4": -1.07, "C5": 1.64, "O6": -1.15, "F7": -0.62, "F8": -0.61}, "work_function_eV": {"clean": 5.02, "with_it": 5.76}, "d_band_centre_of_the_bonded_atoms_when_clean_eV": -2.44, "largest_move_of_a_slab_atom_Å": 0.22, "wavenumbers_cm-1": "106i 86 127 133 197 222 233 263 313 359 403 449 510 655 666 700 773 804 1010 1099 1211 1300 1405 2916", "structure_Å": "C1 0.00 0.00 1.51; H2 0.84 0.48 2.05; C3 -0.15 -1.35 1.85; O4 -1.24 -2.06 1.58; C5 0.97 -2.21 2.50; O6 1.18 -3.37 2.04; F7 0.97 -2.10 3.85; F8 2.34 -1.32 2.16; Cu(s) 1.50 0.95 0.01; Cu(s) -1.10 0.94 0.16; Cu(s) 0.33 -1.25 -0.19; Cu(s) -1.09 -3.54 0.08; Cu(s) -2.41 -1.29 0.04; Cu(s) 1.50 -3.57 0.09; Cu(s) 2.84 -1.29 0.09"}}, "run_times": ["a search for a fragment's poses with the learned potential PET-MAD (72 atoms): 596 s on 16 vCPUs (AMD EPYC).", "a search for a step's saddles with the learned potential PET-MAD (72 atoms): 1,482 s on 16 vCPUs (Intel Xeon).", "rev-vdW-DF2 search for a saddle and its ends in our DFT code, with the learned potential PET-MAD choosing the steps (72 atoms): 337 s on 16 vCPUs (AMD EPYC).", "rev-vdW-DF2 relaxation of a slab in our DFT code (64 atoms): 33 s on 16 vCPUs (AMD EPYC).", "rev-vdW-DF2 single point on a slab in our DFT code, with a search for lower electronic states, 3 runs (64 to 72 atoms): 61 to 479 s each on 16 vCPUs (AMD EPYC, Intel Xeon).", "r²SCAN+rVV10 single point on a slab in our DFT code, with a search for lower electronic states, 2 runs (64 to 72 atoms): 156 to 183 s each on 16 vCPUs (AMD EPYC).", "optB88-vdW single point on a slab in our DFT code, with a search for lower electronic states, 2 runs (64 to 72 atoms): 51 to 67 s each on 16 vCPUs (AMD EPYC).", "RPBE single point on a slab in our DFT code, with a search for lower electronic states, 2 runs (64 to 72 atoms): 42 to 70 s each on 16 vCPUs (AMD EPYC, Intel Xeon).", "searches for saddles and their ends with a learned potential, and not DFT (72 atoms): 23 s on one shared H100.", "rev-vdW-DF2 force constants of an adsorbate by finite differences in our DFT code, 2 runs (72 atoms): 333 to 847 s each on 16 vCPUs (AMD EPYC, Intel Xeon)."]}